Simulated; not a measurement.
{"formula": "NpBr2Cl3", "space_group": "Imm2", "property": "magnetic ground state among collinear orders", "method": {"name": "r²SCAN+rVV10", "program": "dft", "known_error": "On compounds of Ce, Yb and the actinides in our tests, it told rightly whether a magnet has a net moment or is an antiferromagnet in 29 of 41, and gave moments to 30 of 43 that have no magnetic order."}, "notes": ["The moments are spins alone, and a site's is that within a sphere whose radius is about 0.4 of its atom's shortest bond.", "A label such as Cl2 counts that element's sites, in the structure's order.", "The values with spin–orbit coupling rest on a further run, with no atom moved and the spins started along c. All the others leave it out. A small change in an actinide's spin doesn't show that the coupling matters little.", "A partly filled 5f shell has several states in r²SCAN, and a calculation can end in one that is up to 0.1 eV per atom above the lowest, with another gap and another ranking of the magnetic orders.", "The moments on neptunium are the spins alone, without the orbital moment, which opposes the spin and is usually as large or larger. The real moments on neptunium, and their order, may be quite different, or they may vanish.", "r²SCAN puts the filled 5f levels of neptunium too high and the empty ones too low, so the real gap may be much wider than r²SCAN's, as it was by 1.5 to 2 eV in our tests of three dioxides."], "caution": "Some of these results are doubtful; see the notes after them.", "structure": {"cell": {"a": 5.363, "b": 7.304, "c": 12.014}, "sites": [["Np", "2a", 0, 0, 0], ["Br", "4d", 0, 0.2516, 0.1551], ["Cl", "2b", 0, 0.5, 0.4973], ["Cl", "4d", 0, 0.242, 0.8579]], "relaxed_in": "r²SCAN+rVV10", "starting_structure": "a calculated one from the Alexandria database"}, "values": {"magnetic_order": "antiferromagnetic", "kind_of_order_is_decided_in_this_method": true, "net_moment_μB_per_formula_unit": 0.0, "site_moments_μB": {"Np": [2.22, -2.22], "Br": [0.11, -0.11], "Cl2": [0.08, -0.08]}, "with_spin_orbit": {"sizes_of_spin_moments_μB": {"Np": 2.05}}, "without_it_on_the_same_k_points": {"sizes_of_spin_moments_μB": {"Np": 2.22}}}, "ground_state": {"method": "r²SCAN+rVV10", "program": "dft", "energy_above_hull_meV_per_atom": 138}, "notes_on_the_results": {"notes": ["By their coarse meshes of k-points, the list's energies can be several meV off.", "Spins are opposed in all of the Np–Np pairs at 5.36 Å and in all at 7.30 Å. The spins form alternating (110) layers, 4.3 Å apart. The pairs that Cl bridges at over 140° are Np–Cl–Np at 5.36 Å (179°), all opposed.", "This is the lowest state found from 11 collinear starts. The list's distances and energies, per Np, are from rougher runs with fewer k-points, on the structure relaxed from parallel spins. With the two compared states relaxed and with the full k-points, this state lies 2.0 meV per Np below parallel spins. The list leaves out further states, from +73 up."]}}